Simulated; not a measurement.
{"formula": "Sc4IrPt2", "space_group": "R-3m", "property": "orbital make-up of the electronic states", "method": {"name": "r²SCAN, with Löwdin's projections of the states", "program": "our DFT code", "known_error": "In our tests on 61 crystals, our DFT code and VASP agreed within 0.05 eV on a centre and 1 point on a share nine times in ten, but another choice of orbitals often changes a share by 10 to 60% of itself, and typically moves a centre by 0.1 eV, or by 0.3 for an early metal's d and 0.7 for a metal's p."}, "notes": ["Our DFT code projects the states on free atoms' orbitals, made orthogonal by Löwdin's method, and our own script averages over energy, so counts and shares are approximate.", "A shell's centre is the mean energy of the middle 80% of its filled states, over all its element's atoms, and its marks are the means around their 10% and 90% points. Its count includes its share of the bonds, so a formally empty shell has one too.", "Energies are from the Fermi level, and states are counted down to −12 eV, or −17 for Sc 3d. A shell may have gaps between its marks, so its centre is a mean and needn't be a level. Weight in a distant band can pull a mark far out, and the centre too.", "Densities of states are of both spins, and are converged to about 5%, except beside narrow peaks and in dips. Those at the Fermi level are averaged over about 0.1 eV, so beside a steep edge they take in its tail.", "The d shell of Sc is wide enough to take in part of the neighbours' states, so its weight in the filled states and at the Fermi level can be too high.", "These states are calculated without spin–orbit coupling, which would split Ir 5d and Pt 5d."], "caution": "Some of these results are doubtful; see the notes after them.", "structure": {"cell": {"a": 4.562, "c": 22.37}, "sites": [["Sc", "6c", 0, 0, 0.1257], ["Sc", "6c", 0, 0, 0.3764], ["Ir", "3a", 0, 0, 0], ["Pt", "6c", 0, 0, 0.2505]], "relaxed_in": "r²SCAN", "starting_structure": "a calculated one from the Alexandria database"}, "values": {"filled_shells": {"Sc 3d": {"electrons_per_atom": 1.8, "centre_eV": -2.51, "lower_mark_eV": -4.9, "upper_mark_eV": -0.4}, "Ir 5d": {"electrons_per_atom": 8.1, "centre_eV": -2.85, "lower_mark_eV": -4.7, "upper_mark_eV": -1.9}, "Pt 5d": {"electrons_per_atom": 8.9, "centre_eV": -4.05, "lower_mark_eV": -4.7, "upper_mark_eV": -2.8}}, "states_at_the_fermi_level_per_eV_per_atom": 0.37, "mean_states_per_eV_per_atom_in_ranges_from_the_fermi_level": {"−1.5 to 0 eV": 0.44, "−0.3 to 0 eV": 0.44, "0 to 0.3 eV": 0.31, "0 to 1.5 eV": 0.82}, "shares_at_the_fermi_level_percent": {"Sc 3d": 51, "Pt 5d": 5, "Ir 5d": 3, "the rest": 42}, "states_at_the_fermi_level_per_eV_per_atom_of_its_element": {"Sc 3d": 0.33, "Ir 5d": 0.071, "Pt 5d": 0.06}}, "ground_state": {"method": "r²SCAN", "program": "our DFT code", "energy_above_hull_meV_per_atom": 0, "magnetic_order": "none"}, "notes_on_the_results": {"notes": ["Within 1.5 eV of the Fermi level the density of states, per eV and atom and averaged over about 0.1 eV, is highest (1.50) at the upper end of that range. Within 1.5 eV of the Fermi level it is lowest (0.25) at +0.30 eV.", "The rest of the states lies in shells that aren't named, such as most elements' outer s, or in no orbital, as between the atoms. At the Fermi level it is so large that the named shells are a poor description. Most metals' empty p shells aren't projected on, so their neighbours' counts and shares take in part of that weight."]}, "run_times": {"this_property": ["Our DFT code, r²SCAN single point with density of states (7 atoms, 9×9×9 k-mesh, 17×17×17 k-mesh for the density of states): 23 s on 16 vCPUs (AMD EPYC)."]}}